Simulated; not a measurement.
{"formula": "Sr2LaNbN4", "space_group": "Pmn2_1", "property": "orbital make-up of the electronic states", "method": {"name": "r²SCAN, with Löwdin's projections of the states", "program": "our DFT code", "known_error": "In our tests on 61 crystals, our DFT code and VASP agreed within 0.05 eV on a centre and 1 point on a share nine times in ten, but another choice of orbitals often changes a share by 10 to 60% of itself, and typically moves a centre by 0.1 eV, or by 0.3 for an early metal's d and 0.7 for a metal's p."}, "notes": ["Our DFT code projects the states on free atoms' orbitals, made orthogonal by Löwdin's method, and our own script averages over energy, so counts and shares are approximate.", "A shell's centre is the mean energy of the middle 80% of its filled states, over all its element's atoms, and its marks are the means around their 10% and 90% points. Its count includes its share of the bonds, so a formally empty shell has one too.", "What a shell has below the lowest energy that is counted, as in the 2s bands of N, O and F, is left out, so its count can be short.", "Energies are from the valence-band top, and states are counted down to −12 eV. A shell may have gaps between its marks, so its centre is a mean and needn't be a level. Weight in a distant band can pull a mark far out, and the centre too.", "The shares of the highest filled and the lowest empty state are means over any states that are degenerate with them. Those within 0.3 eV can differ, since a flatter band nearby can outweigh that state.", "The rest of the states lies in shells that aren't named, such as most elements' outer s, or in no orbital, as between the atoms. Most metals' empty p shells aren't projected on, so their neighbours' counts and shares take in part of that weight.", "The empty d shell of Sr is projected on for the shares, and not for the counts.", "The d shells of Sr and La are wide enough to take in part of the neighbours' states, so their weight in the filled states can be too high.", "The f shell of La is empty in the free atom, so its count is mixed in from other states, and its weight in the filled states depends much on the projection.", "The remaining notes are on the crystal's structure and ground state.", "The gap in r²SCAN is typically 20 to 30% too narrow, by our tests."], "values": {"filled_shells": {"La 5d": {"electrons_per_atom": 1.7, "centre_eV": -2.04, "lower_mark_eV": -7.9, "upper_mark_eV": -0.7}, "La 4f": {"electrons_per_atom": 0.2, "centre_eV": -1.31, "lower_mark_eV": -3.5, "upper_mark_eV": -0.4}, "Nb 4d": {"electrons_per_atom": 3.3, "centre_eV": -2.5, "lower_mark_eV": -7.3, "upper_mark_eV": -1.9}, "N 2p": {"electrons_per_atom": 4.3, "centre_eV": -1.51, "lower_mark_eV": -2.7, "upper_mark_eV": -0.4}}, "shares_within_0.3_eV_of_the_valence_band_top_percent": {"N 2p": 85, "Sr 4d": 6, "La 5d": 3, "La 4f": 1, "Nb 4d": 1, "the rest": 5}, "shares_within_0.3_eV_of_the_conduction_band_bottom_percent": {"Sr 4d": 38, "La 5d": 29, "Nb 4d": 12, "N 2p": 8, "La 4f": 2, "the rest": 12}, "shares_of_the_highest_filled_state_percent": {"N 2p": 87, "Sr 4d": 6, "La 5d": 2, "La 4f": 1, "the rest": 5}, "shares_of_the_lowest_empty_state_percent": {"Sr 4d": 43, "La 5d": 32, "Nb 4d": 12, "N 2p": 9, "La 4f": 1, "the rest": 3}}, "structure": {"cell": {"a": 7.767, "b": 7.113, "c": 5.64}, "sites": [["Sr", "4b", 0.2448, 0.1664, 0], ["La", "2a", 0, 0.3614, 0.494], ["Nb", "2a", 0, 0.6736, 0.9693], ["N", "2a", 0, 0.4047, 0.0546], ["N", "2a", 0, 0.6668, 0.6284], ["N", "4b", 0.2191, 0.8053, 0.0438]], "relaxed_in": "r²SCAN", "starting_structure": "a calculated one from the Alexandria database"}, "ground_state": {"method": "r²SCAN", "program": "our DFT code", "energy_above_hull_meV_per_atom": 21, "magnetic_order": "none"}, "run_times": {"this_property": ["Our DFT code, r²SCAN single point with density of states, 2 runs (16 atoms, 80 k-points, 560-point k-mesh for the density of states): 62 s to 1.7 min each on 16 vCPUs.", "Of these, the runs added for the analysis of the shells (methods run: r²SCAN) used 17 vCPU-minutes.", "Of these, the runs added for the analysis of the band edges (methods run: r²SCAN) used 28 vCPU-minutes.", "A calculation may also rest on runs that weren't added for it."]}}